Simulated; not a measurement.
{"formula": "La11Mg9Ni4", "space_group": "Cmmm", "property": "orbital make-up of the electronic states", "method": {"name": "r²SCAN, with Löwdin's projections of the states", "program": "our DFT code", "known_error": "In our tests on 61 crystals, our DFT code and VASP agreed within 0.05 eV on a centre and 1 point on a share nine times in ten, but another choice of orbitals often changes a share by 10 to 60% of itself, and typically moves a centre by 0.1 eV, or by 0.3 for an early metal's d and 0.7 for a metal's p."}, "notes": ["Our DFT code projects the states on free atoms' orbitals, made orthogonal by Löwdin's method, and our own script averages over energy, so counts and shares are approximate.", "A shell's centre is the mean energy of the middle 80% of its filled states, over all its element's atoms, and its marks are the means around their 10% and 90% points. Its count includes its share of the bonds, so a formally empty shell has one too.", "Energies are from the Fermi level, and states are counted down to −12 eV, or −17 for La 5d. A shell may have gaps between its marks, so its centre is a mean and needn't be a level. Weight in a distant band can pull a mark far out, and the centre too.", "Densities of states are of both spins, and are converged to about 5%, except beside narrow peaks and in dips. Those at the Fermi level are averaged over about 0.1 eV, so beside a steep edge they take in its tail.", "The rest of the states lies in shells that aren't named, such as most elements' outer s, or in no orbital, as between the atoms. Most metals' empty p shells aren't projected on, so their neighbours' counts and shares take in part of that weight.", "The d shell of La is wide enough to take in part of the neighbours' states, so its weight in the filled states and at the Fermi level can be too high.", "The f shell of La is empty in the free atom, so its count is mixed in from other states, and its weight in the filled states and at the Fermi level depends much on the projection."], "caution": "The crystal's structure or ground state is in some doubt; see the notes after the results.", "structure": {"cell": {"a": 15.355, "b": 22.867, "c": 3.807}, "sites": [["La", "2a", 0, 0, 0], ["La", "4g", 0.3148, 0, 0], ["La", "4i", 0, 0.1555, 0], ["La", "4i", 0, 0.3727, 0], ["La", "8p", 0.246, 0.3333, 0], ["Mg", "2c", 0.5, 0, 0.5], ["Mg", "8q", 0.1025, 0.2592, 0.5], ["Mg", "8q", 0.1514, 0.0693, 0.5], ["Ni", "8q", 0.1512, 0.4003, 0.5]], "relaxed_in": "r²SCAN", "starting_structure": "a calculated one from the Alexandria database"}, "values": {"filled_shells": {"La 5d": {"electrons_per_atom": 2.7, "centre_eV": -1.4, "lower_mark_eV": -3.0, "upper_mark_eV": -0.2}, "La 4f": {"electrons_per_atom": 0.1, "centre_eV": -1.05, "lower_mark_eV": -2.3, "upper_mark_eV": -0.1}, "Ni 3d": {"electrons_per_atom": 8.9, "centre_eV": -1.78, "lower_mark_eV": -2.2, "upper_mark_eV": -1.3}}, "states_at_the_fermi_level_per_eV_per_atom": 0.85, "mean_states_per_eV_per_atom_in_ranges_from_the_fermi_level": {"−1.5 to 0 eV": 0.83, "−0.3 to 0 eV": 0.84, "0 to 0.3 eV": 0.8, "0 to 1.5 eV": 0.91}, "shares_at_the_fermi_level_percent": {"La 5d": 67, "La 4f": 6, "Ni 3d": 6, "the rest": 22}, "states_at_the_fermi_level_per_eV_per_atom_of_its_element": {"La 5d": 1.24, "La 4f": 0.11, "Ni 3d": 0.29}}, "ground_state": {"method": "r²SCAN", "program": "our DFT code", "energy_above_hull_meV_per_atom": 8, "magnetic_order": "antiferromagnetic", "kind_of_order_is_decided_in_this_method": false}, "notes_on_the_results": {"notes": ["Within 1.5 eV of the Fermi level the density of states, per eV and atom and averaged over about 0.1 eV, is highest (1.49) at the lower end of that range. Within 1.5 eV of the Fermi level it is lowest (0.41) at −1.20 eV.", "The remaining notes are on the crystal's structure and ground state.", "The magnetic order is undecided, since the lowest states are too close to rank with confidence. DFT often gives a metal weak moments that the real one lacks, so this one's may not be real."]}, "run_times": {"this_property": ["Our DFT code, r²SCAN single point with density of states (48 atoms, 81 k-points, 255-point k-mesh for the density of states, spin-polarised): 18 min on 16 vCPUs (AMD EPYC)."]}}